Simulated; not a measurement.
{"formula": "Ce2Co3Ge5", "space_group": "Ibam", "property": "relaxed structure and formation energy", "method": {"name": "r²SCAN", "program": "dft", "known_error": "On magnetic metals in our tests, it missed measured formation enthalpies by 0.08 eV per atom and volumes by 2% on average. Its competing phases and elements may have used any of our builds. Put on one zero, their energies agreed within 0.13 meV per atom in nine of ten, but about one magnetic run in fifty ended in another state."}, "notes": ["A learned potential took the relaxation's first steps, and DFT finished it. No distortion of lower symmetry was looked for, except any that an order of spins or orbitals brings, so the crystal may be unstable against one.", "The hull is built from a list of measured and predicted phases of these elements, in the same method. Most of those were relaxed by a learned potential and then loosely by DFT, which in a few left the potential's cell as it was.", "In our tests the cohesive energies of 22 transition metals missed by 0.4 eV per atom on average, and a compound carries its elements' errors in proportion.", "The states at the Fermi level are averaged over about 0.1 eV.", "A label such as Co1 counts that element's sites, in the structure's order.", "The formation energy is relative to fcc Ce, ferromagnetic fcc Co (lower in r²SCAN than its usual form) and diamond Ge.", "Our list of phases has no other structure of this formula, so none was compared.", "r²SCAN leaves the 4f electron of trivalent Ce at the Fermi level, which can make an insulator a metal. A partly filled 4f shell has several states in r²SCAN, and a calculation can end in one that is up to 0.1 eV per atom above the lowest. r²SCAN puts the magnetic metals Cr, Fe and Co too low in energy beside many of their compounds, so one that has been made can seem unstable, most of all where that element is among its competing phases. In our tests, the formation energies of CoSb, Co₂P, Zr₂Co, HfCo₂, FeGe, FeSi and Cr₃Si lay about 0.1 to 0.2 eV per atom above measured ones, but those of Pt's alloys with Cr or Fe (CrPt₃, FePt, FePt₃ and Fe₃Pt) lay about as far below.", "r²SCAN can give a metal moments that are too large, or that the real one lacks, and can choose the wrong order.", "The moment on Ce is the spin alone, without the orbital moment, which opposes the spin and is usually larger."], "caution": "Some of these results are doubtful; see the notes after them.", "values": {"formation_energy_eV_per_atom": -0.539, "energy_above_hull_meV_per_atom": 2, "cohesive_energy_eV_per_atom": 4.69, "band_gap_eV": 0.0, "states_at_fermi_level_per_eV_per_atom": 0.67, "unenhanced_sommerfeld_coefficient_mJ_per_K2_per_mol_of_atoms": 1.57, "density_g_per_cm3": 8.14, "volume_Å3_per_atom": 16.73, "magnetic_order": "ferrimagnetic", "kind_of_order_is_decided_in_this_method": false, "net_moment_μB_per_formula_unit": 0.1, "dimensions_of_bonding": 3, "is_polar": false, "nearest_neighbours_Å": {"Co–Ge": 2.31, "Ce–Ge": 2.92}, "neighbours": {"Ce": "10 Ge at 2.92 to 3.23 Å and 7 Co at 3.08 to 3.39 Å", "Co1": "6 Ge (4 at 2.41 and 2 at 2.77 Å), 2 Co at 2.94 Å and 4 Ce at 3.32 Å", "Co2": "5 Ge (1 at 2.31, 2 at 2.35 and 2 at 2.42 Å) and 5 Ce (1 at 3.08, 2 at 3.19 and 2 at 3.39 Å)", "Ge1": "4 Co at 2.42 Å, 4 Ge (2 at 2.94 and 2 at 3.09 Å) and 4 Ce at 3.15 Å", "Ge2": "3 Co (2 at 2.35 and 1 at 2.77 Å, the nearest two 101° apart), 4 Ge (2 at 2.64 and 2 at 2.94 Å) and 4 Ce (2 at 3.14 and 2 at 3.18 Å) [1 more Ge at 3.09 Å]", "Ge3": "3 Co (1 at 2.31 and 2 at 2.41 Å), 2 Ge at 2.64 Å and 4 Ce (1 at 2.92, 2 at 3.14 and 1 at 3.23 Å)"}, "lowest_mixture_of_other_formulas": [{"formula": "CeCo2Ge2", "space_group": "I4/mmm", "share_of_atoms": 0.5, "formation_energy_eV_per_atom": -0.538, "structure_is_from": "the Materials Project"}, {"formula": "CeCoGe3", "space_group": "I4mm", "share_of_atoms": 0.5, "formation_energy_eV_per_atom": -0.544, "structure_is_from": "the Materials Project"}], "energy_above_that_mixture_meV_per_atom": 2}, "structure": {"cell": {"a": 9.715, "b": 11.713, "c": 5.88}, "sites": [["Ce", "8j", 0.2381, 0.3672, 0], ["Co", "4a", 0, 0, 0.25], ["Co", "8j", 0.1105, 0.6365, 0], ["Ge", "4b", 0.5, 0, 0.25], ["Ge", "8g", 0, 0.2365, 0.25], ["Ge", "8j", 0.1555, 0.1001, 0]], "relaxed_in": "r²SCAN", "before_relaxation": {"source": "a calculated one from the Materials Project", "space_group": "Ibam", "cell": {"a": 9.719, "b": 11.705, "c": 5.874}, "sites": [["Ce", "8j", 0.2379, 0.3671, 0], ["Co", "4a", 0, 0, 0.25], ["Co", "8j", 0.1107, 0.6365, 0], ["Ge", "4b", 0.5, 0, 0.25], ["Ge", "8g", 0, 0.2362, 0.25], ["Ge", "8j", 0.1554, 0.1, 0]]}}, "measured": ["Measurements find no magnetic order, down to 2 K, from magnetic susceptibility and specific heat, on a polycrystal (Layek et al., arXiv:0908.3880, 2009)."], "notes_on_the_results": {"notes": ["The relaxed crystal is itself among the listed phases, one from the Materials Project, and the Materials Project or the COD lists a sample in its space group.", "The magnetic order is undecided, since the lowest states are too close to rank with confidence.", "In its magnetic order, a distortion shifts atoms by up to 0.01 Å, which is averaged out in the structure that is given."]}, "run_times": {"relaxation_and_ground_state": ["r²SCAN single point (20 atoms, 32 k-points, spin-polarised): 4.1 min on 4 vCPUs (AMD EPYC).", "r²SCAN relaxation, 5 runs (spin-polarised): from 56 s (20 atoms, 144 k-points, 4 steps) to 1.9 min (20 atoms, 144 k-points, 5 steps) on 16 vCPUs (AMD EPYC), summing to 7.3 min.", "r²SCAN single point (20 atoms, 144 k-points, light settings): 24 s on 4 vCPUs (AMD EPYC).", "r²SCAN single point, 22 runs (spin-polarised): from 14 s (20 atoms, 144 k-points, light settings) to 1.9 min (40 atoms, 96 k-points, light settings) on 16 vCPUs (AMD EPYC), summing to 19 min.", "r²SCAN single point with band energies (20 atoms, 288 k-points, bands at 139 k-points, spin-polarised): 2.5 min on 16 vCPUs (AMD EPYC).", "Together these used 7.9 vCPU-hours."]}}